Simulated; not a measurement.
{"formula": "Co2Si", "space_group": "Pnma", "property": "phonon-limited electrical resistivity", "method": {"name": "An attempt at harmonic phonons and their coupling to each spin's electrons by linear response in PBEsol, without spin–orbit coupling, and then at the Boltzmann equation with the spins held as they came out, whose result our own script scales to the converged plasma energies", "program": "dft"}, "notes": ["Magnons and disorder of the spins are left out. They add to the resistivity and mix the two spins' currents, the more so the nearer the ordering temperature is, which isn't calculated here.", "These numbers are for spins that are held in order, which can itself make directions differ. If the real crystal orders only below 300 K, or not at all, then at 300 K its current isn't polarised, and any disordered moments may scatter more than the phonons do.", "It's in PBEsol since the DFT code's linear response in r²SCAN doesn't take magnets.", "The remaining notes are on the crystal's structure and ground state.", "r²SCAN puts the magnetic metals Cr, Fe and Co too low in energy beside many of their compounds, so one that has been made can seem unstable, most of all where that element is among its competing phases.", "r²SCAN can give a metal moments that are too large, or that the real one lacks, and can choose the wrong order."], "caution": "Some of these results are doubtful; see the notes after them.", "structure": {"cell": {"a": 4.853, "b": 3.705, "c": 6.966}, "sites": [["Co", "4c", 0.0353, 0.25, 0.2211], ["Co", "4c", 0.1726, 0.25, 0.5633], ["Si", "4c", 0.201, 0.25, 0.8961]], "relaxed_in": "r²SCAN", "starting_structure": "a measured one from the Crystallography Open Database"}, "values": {"resistivity_300K_microohm_cm": null}, "measured": ["The measured resistivity is about 66 μΩ cm, the intrinsic resistivity, at 300 K (quoted by Phillips et al., 1989).", "A measured resistivity includes scattering by defects, and in a magnet by spins."], "ground_state": {"method": "r²SCAN", "program": "dft", "energy_above_hull_meV_per_atom": 4, "magnetic_order": "ferromagnetic"}, "notes_on_the_results": {"notes": ["No value is given. PBEsol loses or turns 73% of its moments, so the response would be of another state than the ground state's. Either state may be the real one.", "Its moments change by 23% with the smearing and k-points of the linear response, so they are too fragile for it. The run's numbers follow all the same. They may be far off.", "The DFT code relaxed the crystal again in PBEsol, starting from the ground state's magnetic order, where its volume is 1.8% smaller. The moments within its atoms' spheres are 74% smaller than the ground state's, and its net moment is 0.42 μB per formula unit, against the ground state's 1.53. Linear response gave its harmonic phonons and their coupling to each spin's electrons, on a mesh that stands for a supercell 11 Å wide.", "With the spins held as they came out, the Boltzmann equation gives a perfect crystal 44.6 μΩ cm from phonons at 300 K, as the inverse of its mean conductivity. It is 48.0 along a, 44.8 along b and 41.5 along c. The mean free path, weighted by the current, is 5.36 nm.", "Carriers, in PBEsol: those of the majority spin have a plasma energy of 1.66 eV and 0.70 states per eV per atom, with λ = 0.35 and λ_tr = 0.32. Those of the minority have a plasma energy of 1.57 eV and 0.25 states per eV per atom, with λ = 0.16 and λ_tr = 0.16. λ_tr counts each collision by how much it turns the current.", "By Ziman's formula, each spin's conductivity goes as its plasma energy squared over λ_tr. If only phonons scatter, and no collision flips a spin, the current's spin polarisation is then −30% in the mean over directions, and runs from −57% to −14% with the direction.", "By Drude's formula, the resistivity is scaled from the plasma energies on the Fermi surface's mesh to the converged ones. On half as many points along each axis of that mesh, it differs by up to 2%. For a spin that carries much of the current, the density of states on the mesh for the Fermi surface is 12% below the converged one, so λ is probably about as much too low. The phonons' own mesh wasn't refined. The phonons were calculated directly at only some of the wavevectors that would double the primitive cell, so an instability there could be missed. They are only interpolated at q = (0, 0, 0.5), q = (0, 0.5, 0), q = (0, 0.5, 0.5), q = (0.5, 0, 0.5), q = (0.5, 0.5, 0) and q = (0.5, 0.5, 0.5) in the reciprocal axes of the cell that is given.", "The remaining notes are on the crystal's structure and ground state.", "Learned potentials relaxed some other structures of this formula and put them higher, and DFT didn't calculate them, so one may still be lower."], "on_the_method": {"known_error": "It leaves out magnons and disorder of the spins, and in our tests it gave 0.24 to 0.79 times the measured resistivities of seven magnets that are ordered at 300 K, and Fe's current a polarisation of 21%, against 77% measured in a film (arXiv:2412.20531). Those runs had passed the checks that this one failed."}}, "run_times": {"this_property": ["PBEsol single point (12 atoms, 72 k-points, spin-polarised): 9 s on 4 vCPUs (AMD EPYC).", "PBEsol single point (12 atoms, 700 k-points, spin-polarised): 11 s on 16 vCPUs (AMD EPYC).", "PBEsol relaxation (12 atoms, 320 k-points, spin-polarised, 6 steps): 15 s on 16 vCPUs (AMD EPYC).", "PBEsol DFPT electron–phonon coupling with its ground state and Boltzmann resistivity (12 atoms, 324 k-points, 12-point q-mesh, 6,144-point fine k- and q-mesh, spin-polarised): 1.7 h on 60 vCPUs (Intel Xeon).", "Together these used 102 vCPU-hours."]}}